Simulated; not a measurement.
{"material": "amorphous Ge₂₆Se₇₄", "family": "selector and phase-change alloys", "design": {"base": "Se", "second": "Ge", "second_percent": 26, "third": null, "third_percent": 0, "fourth": null, "fourth_percent": 0}, "nominal_atomic_percent": {"Ge": 26.0, "Se": 74.0}, "method": "One cell of this glass, which learned potentials quenched from the melt and DFT then relaxed. One cell's values scatter about the glass's. The melts were cooled under a load, which was chosen to bring six trial glasses near their measured densities. So fast a quench leaves more disorder than a real glass has, and the composition may really crystallise or unmix. VASP then calculated the cells in r²SCAN+rVV10 at one k-point, without spin. A cell counts as relaxed if no force is over 0.15 eV/Å. A learned potential proposes how the ions follow a strain or a field, and directions in which it slides are pinned. That can leave one cell's modulus a fifth too high. The moduli are Voigt's averages, an upper bound. Neighbours are counted within 0.4 Å of the sum of their covalent radii but not across four-membered rings, and their means are over the atoms. The mean bond length averages each kind of bond's median. The formation energy is from the elements' crystals and molecules, whose runs had their own cutoff and k-meshes, with no correction. The electrons' responses are plain r²SCAN's. The spectrum is of independent electrons on a finer mesh, with the empty bands raised by HSE06's shift. Tauc's line is fitted where α is 100,000 to 400,000 per cm. The index is at 1550 nm, from that spectrum alone. The index leaves out the defects' absorption, below the Tauc gap or under 0.25 eV in r²SCAN. A nearly gapless cell's index can be a fifth from the others'.", "check_against_measurements": {"summary": "Against measurements on chalcogenide films and glasses, this method's mean error, and its root-mean-square error in a change, were: density 3% low and 4% (32 cases, and 1 with no value); Young's modulus 14% low and 20% (32 cases); index 7% high and 11% (18 cases); dielectric constant κ 4% high and 24% (8 cases, and 2 with no value); Tauc gap 22% low and 29% (27 cases). Over amorphous materials of all sorts, they were 1% high and 2% for 50 bond lengths, and 1% high and 13% for 53 coordination numbers. Between like materials the Tauc gap did no better than predicting no change. There were too few cases to judge dielectric constant κ. No formation energy or thermal conductivity was compared.", "properties": {"density": {"bar": "met", "least_change_taken_as_resolved": "10%"}, "Young's modulus": {"bar": "missed, with an error in a change of 20%, against a bar of 13% and 44% for predicting no change", "least_change_taken_as_resolved": "22%"}, "refractive index": {"bar": "missed, with an error in a change of 11%, against a bar of 3.5% and 22% for predicting no change", "least_change_taken_as_resolved": "13%"}, "mean bond length": {"bar": "missed, with an error in a change of 2.7% among films, against a bar of 2% and 22% for predicting no change", "least_change_taken_as_resolved": "4%"}, "mean coordination number": {"bar": "missed, with an error in a change of 13% (15% among films), against a bar of 10% and 69% for predicting no change", "least_change_taken_as_resolved": "17%"}}, "failed": {"Tauc gap, between like materials": "an error in a change of 29%, against a bar of 9% and 24% for predicting no change"}}, "atoms_in_the_cell": {"Ge": 26, "Se": 74}, "density_g_per_cm3": 4.157, "youngs_modulus_gpa": 15.234, "mean_coordination": 2.52, "mean_bond_length_angstrom": 2.377, "formation_energy_ev_per_atom": -0.152, "bulk_modulus_gpa": 11.278, "shear_modulus_gpa": 5.975, "failures": [], "structure_from_the_learned_potential": {"cubic_cell_side_angstrom": 14.496, "positions_angstrom": {"Ge": [[10.33, 11.172, 6.485], [8.933, 6.084, 8.879], [3.46, 10.334, 8.081], [12.224, 1.307, 11.475], [5.859, 1.648, 4.753], [7.828, 13.252, 4.133], [0.705, 9.074, 12.029], [2.906, 1.698, 13.063], [2.637, 7.626, 1.888], [7.864, 12.105, 12.91], [0.052, 6.091, 3.851], [8.219, 4.372, 3.223], [13.628, 3.342, 2.788], [10.578, 4.362, 11.466], [4.892, 13.505, 13.954], [2.962, 4.624, 12.228], [7.418, 6.481, 5.773], [11.525, 12.835, 3.42], [12.364, 9.859, 11.374], [0.598, 0.529, 10.562], [1.701, 11.954, 5.488], [6.206, 8.287, 8.683], [0.276, 14.368, 3.281], [9.638, 9.771, 13.659], [3.143, 7.561, 10.183], [10.968, 2.637, 0.179]], "Se": [[4.055, 2.715, 11.27], [9.617, 7.245, 5.291], [5.474, 1.419, 7.147], [10.18, 13.53, 6.949], [12.271, 0.853, 13.779], [5.501, 10.459, 9.261], [11.859, 10.251, 8.0], [7.92, 13.788, 6.453], [3.61, 5.584, 1.134], [7.006, 13.087, 0.382], [10.212, 2.15, 10.666], [13.981, 10.988, 12.745], [3.73, 11.172, 2.082], [7.388, 10.8, 4.214], [12.939, 7.724, 4.493], [0.392, 7.271, 13.554], [11.389, 2.559, 2.531], [11.108, 8.263, 12.608], [7.827, 9.251, 2.384], [4.231, 1.091, 0.415], [4.966, 13.519, 11.538], [5.648, 7.927, 6.388], [5.708, 14.074, 3.531], [13.022, 13.864, 10.385], [1.649, 5.769, 10.607], [12.491, 12.403, 1.299], [3.862, 11.084, 5.874], [8.47, 5.328, 11.103], [7.301, 13.549, 11.132], [13.936, 5.395, 1.667], [2.465, 8.18, 8.004], [4.105, 2.934, 3.848], [14.164, 9.076, 5.934], [8.105, 2.423, 4.576], [11.194, 5.871, 8.191], [8.208, 10.061, 6.399], [1.668, 14.228, 12.503], [7.547, 4.805, 7.457], [4.578, 9.014, 1.843], [10.291, 5.273, 4.097], [0.648, 8.617, 0.986], [7.877, 4.248, 0.854], [4.339, 4.426, 5.666], [14.103, 2.827, 10.828], [0.309, 12.535, 1.756], [9.546, 13.934, 2.686], [3.28, 11.789, 14.354], [12.888, 14.28, 4.727], [10.215, 12.063, 13.224], [1.435, 3.458, 13.642], [8.632, 2.153, 0.162], [0.69, 1.774, 1.939], [11.475, 4.714, 13.644], [2.091, 11.897, 9.181], [4.452, 6.012, 13.491], [14.2, 4.013, 4.993], [9.928, 9.031, 1.425], [13.642, 3.247, 8.506], [14.383, 1.254, 7.436], [10.906, 11.172, 10.042], [13.945, 8.699, 10.028], [2.212, 14.1, 4.599], [1.863, 0.857, 8.582], [8.533, 8.451, 9.002], [12.215, 5.651, 10.313], [3.66, 2.948, 7.335], [5.323, 6.638, 10.156], [11.158, 10.711, 4.329], [0.435, 11.891, 7.527], [7.419, 9.781, 12.792], [2.248, 6.939, 4.131], [0.292, 10.604, 4.133], [3.024, 9.373, 11.719], [6.496, 5.915, 3.672]]}}, "structure_relaxed_by_dft": {"cubic_cell_side_angstrom": 14.563, "positions_angstrom": {"Ge": [[10.299, 11.203, 6.521], [8.812, 5.87, 9.085], [3.562, 10.372, 8.197], [12.347, 1.178, 11.625], [6.124, 1.61, 4.571], [7.851, 13.021, 4.044], [0.595, 9.067, 12.121], [2.879, 1.764, 13.136], [2.537, 7.772, 1.893], [7.945, 12.351, 12.744], [0.047, 6.093, 3.955], [8.374, 4.586, 3.403], [13.749, 3.297, 2.844], [10.613, 4.211, 11.611], [4.999, 13.739, 13.878], [2.887, 4.702, 12.341], [7.41, 6.663, 5.924], [11.567, 12.794, 3.467], [12.326, 9.892, 11.353], [0.667, 0.477, 10.6], [1.785, 11.96, 5.568], [6.278, 8.278, 8.903], [0.302, 14.354, 3.317], [9.552, 9.821, 13.534], [3.122, 7.629, 10.347], [11.066, 2.601, 0.277]], "Se": [[3.957, 2.81, 11.311], [9.445, 7.726, 5.42], [5.694, 1.404, 6.957], [10.227, 13.605, 6.766], [12.367, 0.789, 13.947], [5.561, 10.464, 9.461], [12.001, 10.461, 8.005], [7.936, 13.794, 6.327], [3.45, 5.678, 1.198], [7.163, 13.507, 0.108], [10.339, 1.991, 10.79], [13.901, 10.958, 12.832], [3.98, 11.243, 2.006], [7.618, 10.647, 3.935], [13.03, 7.661, 4.808], [0.275, 7.263, 13.66], [11.505, 2.536, 2.615], [10.991, 8.281, 12.494], [7.433, 10.376, 1.515], [4.263, 1.184, 0.379], [4.992, 13.674, 11.451], [5.587, 7.961, 6.645], [5.874, 14.141, 3.317], [13.173, 13.84, 10.471], [1.578, 5.859, 10.721], [12.583, 12.388, 1.347], [3.943, 11.055, 5.957], [8.382, 4.893, 11.234], [7.302, 13.764, 10.944], [13.996, 5.384, 1.763], [2.473, 8.255, 8.163], [4.4, 2.956, 3.662], [14.381, 9.078, 6.056], [8.355, 2.457, 4.482], [11.009, 5.406, 8.32], [8.22, 10.254, 6.674], [1.715, 14.315, 12.588], [7.492, 4.806, 7.445], [4.585, 9.006, 1.734], [10.279, 5.582, 4.457], [0.473, 8.636, 1.005], [8.215, 4.539, 0.986], [4.415, 4.368, 5.555], [14.189, 2.762, 10.919], [0.32, 12.499, 1.812], [9.618, 13.884, 2.69], [3.433, 11.979, 14.387], [12.957, 14.303, 4.719], [10.263, 12.119, 13.236], [1.397, 3.504, 13.772], [8.676, 2.358, 0.325], [0.752, 1.724, 2.007], [11.623, 4.632, 13.728], [2.252, 12.032, 9.235], [4.408, 6.012, 13.648], [14.346, 3.964, 5.052], [9.369, 9.052, 1.18], [13.778, 3.2, 8.59], [14.414, 1.2, 7.54], [10.951, 11.289, 10.014], [13.95, 8.703, 10.078], [2.27, 14.077, 4.599], [1.882, 0.789, 8.589], [8.584, 8.21, 9.336], [12.104, 5.603, 10.377], [3.765, 2.792, 7.124], [5.297, 6.705, 10.422], [11.302, 10.68, 4.42], [0.548, 11.925, 7.632], [7.365, 10.064, 12.554], [2.241, 6.986, 4.136], [0.344, 10.617, 4.229], [2.928, 9.423, 11.901], [6.557, 6.055, 3.787]]}}, "run_times": ["melt and quench on a learned NEP in LAMMPS, and an anneal on PET-MAD-S 1.6, 6 runs (100 atoms): 993 to 1,116 s each on 4 vCPUs (AMD EPYC).", "r²SCAN+rVV10 relaxation in VASP, 6 runs (100 atoms): 371 to 2,393 s each on 16 vCPUs (AMD EPYC, Intel Xeon).", "r²SCAN response to a field in VASP, 4 runs (100 atoms): 1,391 to 3,781 s each on 16 vCPUs (AMD EPYC, Intel Xeon).", "r²SCAN+rVV10 force constants in VASP, 4 runs (100 atoms): 448 to 1,057 s each on 16 vCPUs (AMD EPYC, Intel Xeon).", "r²SCAN+rVV10 elastic constants in VASP, 6 runs (100 atoms): 624 to 1,967 s each on 16 vCPUs (AMD EPYC, Intel Xeon).", "HSE06 levels in VASP, 4 runs (100 atoms): 123 to 212 s each on 16 vCPUs (AMD EPYC, Intel Xeon).", "r²SCAN optical spectrum in VASP, 4 runs (100 atoms): 357 to 948 s each on 16 vCPUs (AMD EPYC, Intel Xeon)."]}